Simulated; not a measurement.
{"formula": "CrH2P3O10·2H2O", "space_group": "P2/c", "property": "effective masses", "method": {"name": "r²SCAN+U+rVV10 without spin–orbit coupling or phonons, as the bare bands' conductivity masses, averaged over each edge's carriers at 300 K", "program": "The DFT code and BoltzTraP2 26.3.1"}, "notes": ["The layers lie in the bc plane.", "A carrier's mass is the harmonic mean over directions.", "The distance to the next band is the least at one k-point, among the states within 0.1 eV of the edge.", "A density-of-states mass is that of one band with both spins which would hold as many carriers.", "The moments are held in their order, which a real crystal may have lost at 300 K. Another order, even of nearly the same energy, can halve or double a heavy mass.", "Values are capped at 50 mₑ. A heavier mass is only rough, and the interpolation's noise can make it far too light.", "These masses can depend strongly on the U, and with the same U two codes differed by a quarter in one of our tests. Real carriers in such a crystal may hop as small polarons, which are left out.", "Coordinates of k are in the reciprocal axes of the conventional cell.", "The remaining notes are on the crystal's structure and ground state.", "In our tests on oxides, the gap in r²SCAN with a U missed measured ones by 0.5 eV on average, and was about as often too wide as too narrow.", "r²SCAN+U+rVV10 can choose the wrong magnetic order, or give one to a crystal that really has none."], "caution": "Some of these results are doubtful; see the notes after them.", "structure": {"cell": {"a": 7.821, "b": 4.896, "c": 11.789, "beta": 96.15}, "sites": [["Cr", "2a", 0, 0, 0], ["H", "4g", 0.2991, 0.0933, 0.3733], ["H", "4g", 0.4768, 0.0428, 0.8612], ["H", "4g", 0.5037, 0.3791, 0.3645], ["P", "2e", 0, 0.7533, 0.25], ["P", "4g", 0.2276, 0.4914, 0.0967], ["O", "4g", 0.0768, 0.0868, 0.8512], ["O", "4g", 0.1467, 0.3235, 0.5041], ["O", "4g", 0.145, 0.4426, 0.7142], ["O", "4g", 0.2026, 0.1908, 0.0751], ["O", "4g", 0.4104, 0.1229, 0.3464], ["O", "4g", 0.4209, 0.4446, 0.6243]], "relaxed_in": "r²SCAN+U+rVV10 (U = 1 eV on Cr)", "starting_structure": "a calculated one from the Materials Cloud three-dimensional crystals database, as copied in the data set Massive Atomic Diversity"}, "values": {"electron_mass_mₑ": 22, "electron_masses_by_direction_mₑ": {"along c": 14, "along b": 15, "normal to the bc plane": "over 50"}, "electron_mass_within_layers_mₑ": 14, "electron_density_of_states_mass_mₑ": 8.7, "effective_density_of_conduction_states_at_300_K_per_cm3": 6.5e+20, "conduction_bottom_at": "Γ", "distance_to_the_next_conduction_band_of_its_spin_eV": 0.0, "distance_to_the_conduction_bottom_of_the_other_spin_eV": 0.7, "hole_mass_mₑ": 5.9, "hole_masses_by_direction_mₑ": {"along c": 3.0, "along b": 6.0, "normal to the bc plane": "over 50"}, "hole_mass_within_layers_mₑ": 4.0, "hole_density_of_states_mass_mₑ": 4.7, "effective_density_of_valence_states_at_300_K_per_cm3": 2.6e+20, "valence_top_at": "zone-boundary point k = (0, 0.5, 0)", "distance_to_the_next_valence_band_of_its_spin_eV": 0.0, "distance_to_the_valence_top_of_the_other_spin_eV": 1.14}, "ground_state": {"method": "r²SCAN+U+rVV10", "program": "dft", "energy_above_hull_meV_per_atom": 9, "magnetic_order": "ferromagnetic", "kind_of_order_is_decided_in_this_method": false}, "notes_on_the_results": {"notes": ["Electrons, whose edge lies at Γ: 14.1 mₑ along c, 15.0 along b and 710 normal to the bc plane, with a harmonic mean of 21.6. Within the layers the mass runs from 14.1 mₑ along c to 15.0 along b, with a harmonic mean of 14.5. Their density-of-states mass, that of one band with both spins which would hold as many carriers as all their valleys do, is 8.73 mₑ. At the edge's own wavevector, the next band of its spin lies 0.09 eV higher. Among the states within 0.1 eV of the edge, that vertical distance falls to zero. The other spin's edge lies about 0.70 eV higher.", "Holes, whose edge lies at the zone-boundary point k = (0, 0.5, 0): 2.95 mₑ along c, 6.04 along b and 520 normal to the bc plane, with a harmonic mean of 5.92. Within the layers the mass runs from 2.95 mₑ along c to 6.04 along b, with a harmonic mean of 3.96. Their density-of-states mass, that of one band with both spins which would hold as many carriers as all their valleys do, is 4.72 mₑ. At the edge's own wavevector, the next band of its spin lies 0.09 eV lower. Among the states within 0.1 eV of the edge, that vertical distance falls to zero. The other spin's edge lies about 1.14 eV lower.", "A check of the slopes at some points suggests that the interpolation makes the electrons about 13% too heavy.", "The remaining notes are on the crystal's structure and ground state.", "The magnetic order is undecided, since the lowest states are too close to rank with confidence.", "The gap depends on the order: in r²SCAN+U+rVV10 and on the same k-points, another state, with opposed spins and no net moment, has a gap that is 0.06 eV wider."], "on_the_method": {"known_error": "We have no test on magnets or on bands as narrow as its electrons' and holes', whose masses depend strongly on the functional and the U, and whose real carriers often hop as small polarons."}}, "run_times": {"this_property": ["r²SCAN+U+rVV10 single point with band energies, 7 runs (44 atoms, 96 k-points, spin-polarised): from 25 s (bands at 1 k-point) to 2.9 min (bands at 320 k-points) on 16 vCPUs (AMD EPYC), summing to 10 min.", "BoltzTraP2, band interpolation and Boltzmann transport (44 atoms, 10 bands, 527 irreducible k-points): 16 s on 4 vCPUs (AMD EPYC).", "Together these used 2.7 vCPU-hours."]}}